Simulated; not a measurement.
{"formula": "Pt2B", "space_group": "P6_3/mmc", "property": "relaxed structure and ground state", "method": {"name": "MS2", "program": "VASP 6.6.1", "in_general": "The crystal is relaxed with density functional theory in VASP, a plane-wave PAW code, using MS2, a meta-GGA functional, with spin. DFT starts from a learned potential's guess (PET-MAD or PET-OMat) where that lies near the starting structure, and from the starting structure too where the guess goes far. A few collinear magnetic orders are tried wherever a moment survives, and the relaxation keeps the starting symmetry unless such an order lowers it. All this is at 0 K, for perfectly ordered crystals, without zero-point energy, spin–orbit coupling, a Hubbard U or long-range dispersion forces. VASP gives the energies, forces and stresses, and our own optimiser moves the atoms and the cell, with the stress corrected for the finite cutoff. In our tests, runs on one structure settled in states up to 0.17 eV per atom apart, and volumes were up to 8% too small."}, "structure": {"cell": {"a": 2.892, "c": 10.331}, "sites": [["Pt", "4f", "1/3", "2/3", 0.6152], ["B", "2c", "1/3", "2/3", 0.25]], "relaxed_in": "MS2", "starting_structure": "a calculated one from the Materials Project", "before_relaxation": {"space_group": "P6_3/mmc", "cell": {"a": 2.928, "c": 10.357}, "sites": [["Pt", "4f", "1/3", "2/3", 0.6162], ["B", "2c", "1/3", "2/3", 0.25]]}}, "values": {"volume_Å3_per_atom": 12.47, "density_g_per_cm3": 17.79, "formation_energy_eV_per_atom": -0.103, "band_gap_eV": 0.0, "magnetic_order": "none"}, "notes_on_the_results": {"notes": ["Relaxed Pt₂B: space group P6_3/mmc, 6 atoms in the primitive cell, 12.47 Å³ per atom, 17.79 g/cm³", "Neighbours: Pt has 3 B at 2.17 Å and 10 Pt (1 at 2.79, 6 at 2.89 and 3 at 2.91 Å). B has 6 Pt at 2.17 Å [BPt₆ trigonal prism].", "Formation energy: −0.103 eV per atom, from fcc Pt (space group Fm-3m) and α-rhombohedral B (space group R-3m).", "Magnetism: no moments. No lower state came from starting with parallel spins.", "Band gap (MS2): none, so it is a metal. The density of states at the Fermi level, averaged over about 0.1 eV, is 0.64 per eV per atom."], "on_the_method": {"caveats": ["This is the hexagonal structure that was first published. A later study finds Pt₂B to be monoclinic."]}}, "run_times": {"this_calculation": ["VASP, MS2 single point, 4 runs (6 atoms): from 41 s (363 k-points, light settings) to 1.8 min (784 k-points) on 4 vCPUs (AMD EPYC), summing to 4.8 min.", "The learned potential PET-OMat, finite-difference Hessian to precondition DFT's relaxation, 2 runs (6 atoms): 8 to 12 s each on 4 vCPUs.", "VASP, MS2 relaxation (6 atoms, 300 k-points, 4 steps): 2.8 min on 4 vCPUs (AMD EPYC).", "VASP, MS2 relaxation (6 atoms, 784 k-points, 4 steps): 3.0 min on 16 vCPUs (AMD EPYC).", "VASP, MS2 single point with band energies (6 atoms, 784 k-points, bands at 125 k-points): 5.7 min on 4 vCPUs (AMD EPYC).", "Together these used 1.7 vCPU-hours."]}}